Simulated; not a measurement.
{"formula": "CaGa2As2O7", "space_group": "R32", "property": "band gap under pressure", "method": {"name": "r²SCAN, from cells of slightly less and more volume with the shape and atoms relaxed, at 0 K", "program": "dft", "known_error": "In our tests of r²SCAN on nine mostly stiff crystals without moments, the gap's dE/d ln V was on average 1.0 eV from the measured one and its dE/dP 7 meV per GPa, though a soft crystal's error per GPa can be many times that."}, "notes": ["The remaining notes are on the crystal's structure and ground state.", "The gap in r²SCAN is typically 20 to 30% too narrow, by our tests."], "caution": "Some of these results are doubtful; see the notes after them.", "structure": {"cell": {"a": 5.174, "c": 23.58}, "sites": [["Ca", "3a", 0, 0, 0], ["Ga", "6c", 0, 0, 0.425], ["As", "6c", 0, 0, 0.2317], ["O", "3b", 0, 0, 0.5], ["O", "18f", 0.0264, 0.3103, 0.2704]], "relaxed_in": "r²SCAN", "starting_structure": "a calculated one from the Open Quantum Materials Database"}, "values": {"gap_slope_with_pressure_meV_per_GPa": -2.7, "gap_slope_with_log_volume_eV": 0.18, "least_direct_gap_slope_with_log_volume_eV": -0.21, "hydrostatic_bulk_modulus_GPa": 67.8}, "ground_state": {"method": "r²SCAN", "program": "dft", "energy_above_hull_meV_per_atom": 21, "band_gap_eV": 4.39, "magnetic_order": "none"}, "notes_on_the_results": {"notes": ["With 2% less and more volume (steps of 0.02 in ln V), and the shape and atoms relaxed, the pressure changes by +1.40 and −1.31 GPa, which is a bulk modulus of 67.8 GPa. Each 1% of volume changes a by 0.24% and c by 0.52%.", "The r²SCAN gap changes by −6 meV when squeezed and by +1 meV when stretched, so dE/d ln V is 0.18 eV and dE/dP is −2.7 meV per GPa. The two sides differ, so that slope is rough.", "The least direct gap changes by +2 meV when squeezed and by −7 meV when stretched, so its dE/d ln V is −0.21 eV and its dE/dP is 3.2 meV per GPa. The two sides differ, so that slope is rough.", "A slope of under 1 eV in the volume is within the method's error, so even its sign is unsure."]}, "run_times": {"this_property": ["r²SCAN relaxation in a fixed cell, 5 runs (12 atoms, 196 k-points): from 10 s (2 steps) to 20 s (5 steps) on 16 vCPUs (AMD EPYC), summing to 65 s.", "r²SCAN single point with band energies, 3 runs (12 atoms, 49 k-points, bands at 30 k-points): 11 to 14 s each on 4 vCPUs (AMD EPYC), summing to 38 s.", "Together these used 20 vCPU-minutes."]}}